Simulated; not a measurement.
{"formula": "BaGeSi3O9", "space_group": "P-6c2", "property": "quasiparticle band gap", "method": {"name": "G₀W₀ from r²SCAN, without phonons or spin–orbit coupling, but for the values that name the coupling", "program": "dft", "known_error": "In our tests on 11 crystals to which it gave over 7 eV, G₀W₀ from r²SCAN missed the measured band gap by 0.45 eV on average and by up to 0.9, and was too wide in all five oxides and too narrow in three of four fluorides."}, "notes": ["Those differ slightly, which adds to the error of any difference between the runs, and can by itself fail a check.", "For the gap with spin–orbit coupling, each band edge is moved as the coupling moves it in r²SCAN.", "Excitons absorb light below this gap: by some tens of meV in a covalent semiconductor, by up to several tenths of an eV in an oxide, and by 1 to 4 eV where molecular ions or separate groups, such as NO₂⁻ or VO₄³⁻, hold them.", "The DFT code gives the quasiparticle levels, and our own scripts extrapolate them in plane waves and k-points and interpolate them onto a denser mesh of k-points."], "values": {"band_gap_eV": 7.36, "gap_type": "indirect", "valence_top_at": "M", "conduction_bottom_at": "Γ", "least_direct_gap_eV": 7.59, "least_direct_gap_at": "Γ", "numerical_error_eV": 0.1, "quasiparticle_weight_at_valence_top": 0.8, "quasiparticle_weight_at_conduction_bottom": 0.87, "gap_between_the_same_states_in_r²SCAN_eV": 4.84, "gap_between_the_same_states_with_bare_exchange_eV": 14.6, "band_gap_with_spin_orbit_eV": 7.36, "least_direct_gap_with_spin_orbit_eV": 7.59}, "structure": {"cell": {"a": 6.599, "c": 9.572}, "sites": [["Ba", "2a", 0, 0, 0], ["Ge", "2c", "1/3", "2/3", 0], ["Si", "6k", 0.4529, 0.039, 0.25], ["O", "6k", 0.4075, 0.2635, 0.25], ["O", "12l", 0.1013, 0.4281, 0.1097]], "relaxed_in": "r²SCAN", "starting_structure": "a calculated one from the Materials Cloud three-dimensional crystals database, as copied in the data set Massive Atomic Diversity"}, "ground_state": {"method": "r²SCAN", "program": "dft", "energy_above_hull_meV_per_atom": 0, "band_gap_eV": 4.84, "magnetic_order": "none"}, "notes_on_the_results": {"notes": ["On 24 k-points, with the screening and the empty bands cut off at 100 eV, G₀W₀'s gap is an unconverged 6.76 eV. Extrapolating the mesh, from 8 and 24 points, changes that by −0.01 eV. Extrapolating the basis, by runs with harder PAW files and cutoffs of up to 260 eV on a coarser mesh, and by a remainder that is fitted to higher cutoffs in small cells, changes it by +0.61 eV. The numerical error is about ±0.10 eV, mostly from the basis.", "Spin–orbit coupling changes r²SCAN's gap by under 0.02 eV."]}, "run_times": {"this_property": ["G₀W₀@r²SCAN quasiparticle energies with their ground state, 2 runs (28 atoms, 910 bands, 100 eV screening cutoff): 22 s (4 k-points) and 39 s (2×2×2 k-mesh) on 4 vCPUs (AMD EPYC).", "G₀W₀@r²SCAN quasiparticle energies with their ground state (28 atoms, 24 k-points, 910 bands, 100 eV screening cutoff): 66 s on 16 vCPUs (AMD EPYC).", "G₀W₀@r²SCAN quasiparticle energies with their ground state (28 atoms, 4 k-points, 972 bands, 105 eV screening cutoff): 4.5 min on 4 vCPUs (AMD EPYC).", "G₀W₀@r²SCAN quasiparticle energies with their ground state (28 atoms, 4 k-points, 1,827 bands, 165 eV screening cutoff): 4.0 min on 16 vCPUs (AMD EPYC).", "G₀W₀@r²SCAN quasiparticle energies with their ground state (28 atoms, 4 k-points, 3,526 bands, 260 eV screening cutoff): 8.7 min on 60 vCPUs (Intel Xeon).", "r²SCAN single point with band energies (28 atoms, 48 k-points, bands at 4 k-points): 19 s on 4 vCPUs (AMD EPYC).", "r²SCAN+SOC single point with band energies (28 atoms, 48 k-points, with a search for the band edges over many further k-points): 36 s on 16 vCPUs (AMD EPYC).", "Together these used 11 vCPU-hours."]}}